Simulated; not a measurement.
{"formula": "BaSn5", "space_group": "P6/mmm", "property": "sound speeds, the Debye temperature, and rough estimates of the thermal conductivity", "method": {"name": "Christoffel's equation for sound, starting from the crystal as relaxed in r²SCAN+D3", "program": "dft", "run_in": "r²SCAN+D3", "by_quantity": ["Debye temperature, longitudinal speed of sound, transverse speed of sound: r²SCAN+D3, from the elastic constants"], "in_general": "The elastic constants, from strained cells in the ground state's own method, give the speeds and the Debye temperature. Cahill's model gives the conductivity of a glass, and Slack's formula a rough one for the crystal, with no scattering calculated and the anharmonicity guessed from Poisson's ratio. In our test on 51 measured crystals, with r²SCAN's elastic constants, Slack's was typically off by a factor of 2.6, either way. The ground state's own program gives the stresses. Our own scripts fit the elastic constants to them, and apply the published formulas."}, "structure": {"cell": {"a": 5.362, "c": 7.15}, "sites": [["Ba", "1a", 0, 0, 0], ["Sn", "1b", 0, 0, 0.5], ["Sn", "4h", "1/3", "2/3", 0.2945]], "relaxed_in": "r²SCAN+D3", "starting_structure": "a calculated one from the Materials Project"}, "values": {"longitudinal_sound_speed_of_a_polycrystal_in_km/s": 3.06, "shear_sound_speed_of_a_polycrystal_in_km/s": 1.56, "Debye_mean_of_the_sound_speeds_in_km/s": 1.71, "highest_sound_speed_in_any_direction_in_km/s": 3.23, "lowest_sound_speed_in_any_direction_in_km/s": 1.14, "acoustic_impedance_of_a_polycrystal_in_MRayl": 20.8, "Debye_temperature_from_the_elastic_constants_in_K": 164, "least_lattice_thermal_conductivity_at_300_K_by_Cahill's_model_in_W/(m_K)": 0.35, "lattice_thermal_conductivity_at_300_K_by_Slack's_formula_in_W/(m_K)": null}, "notes_on_the_results": {"notes": ["Sound, from the elastic constants by the DFT code's r²SCAN+D3: in a polycrystal 3.06 km/s lengthwise and 1.56 in shear, from a bulk modulus of 41.5 GPa, a shear modulus of 16.6 GPa and a density of 6.82 g/cm³. Its acoustic impedance is 20.8 MRayl.", "The three waves' speeds in km/s are 3.23, 1.81 and 1.14 along a; 3.12, 1.81 and 1.81 along c. Over all directions they range from 1.14 to 3.23.", "Debye temperature: 164 K, from a mean speed of 1.71 km/s, which is over the single crystal's directions and weights the slowest waves most.", "Cahill's model gives 0.35 W/(m K) at 300 K for the conductivity that its lattice would have as a glass, which is roughly the least that it could have.", "In r²SCAN+D3 it is a metal, whose electrons carry and scatter heat, so Slack's estimate is left out."]}, "run_times": {"this_calculation": ["r²SCAN+D3 relaxation in a fixed cell for the elastic constants, 4 runs (6 atoms, 1,690 k-points): from 37 s (3 steps) to 1.9 min (7 steps) on 16 vCPUs, summing to 4.6 min."]}}